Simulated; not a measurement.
{"material": "amorphous Ge₃₂As₂₈Se₄₀", "nominal_atomic_percent": {"As": 28.0, "Ge": 32.0, "Se": 40.0}, "how_its_cells_were_made": "A learned potential (a NEP) cooled 6 melts of about 100 atoms (starting temperature 1200 K) at 0.7 K/ps, under 0.3 GPa, and another, PET-MAD, annealed them. VASP, in r²SCAN+rVV10 without spin, then relaxed each glass's atoms and volume at 0 K. The melts were cooled under a load, which was chosen to bring six trial glasses near their measured densities. So fast a quench leaves more disorder than a real glass has, and the composition may really crystallise or unmix.", "cell": "Number 3 of 6. One cell's values scatter about the glass's.", "atoms_in_the_cell": {"As": 28, "Ge": 32, "Se": 40}, "structure": {"method": "A learned potential's quench, last relaxed in r²SCAN+rVV10 by our DFT code.", "cubic_cell_side_angstrom": 14.0, "positions_angstrom": {"As": [[1.8, 3.25, 1.53], [3.26, 0.96, 10.86], [3.73, 5.87, 7.45], [4.96, 3.16, 9.01], [9.19, 8.4, 7.95], [4.31, 4.55, 11.02], [7.02, 12.59, 5.42], [5.53, 0.88, 9.9], [4.4, 13.35, 8.14], [10.04, 9.4, 11.43], [7.12, 4.41, 8.9], [0.07, 13.49, 10.76], [0.58, 6.87, 2.71], [1.74, 9.01, 8.01], [1.92, 5.93, 12.94], [11.98, 12.5, 13.93], [11.87, 12.37, 11.41], [5.71, 6.47, 8.86], [7.83, 7.54, 0.04], [1.3, 3.51, 13.07], [8.29, 10.43, 4.96], [13.51, 6.45, 12.99], [1.99, 6.74, 9.06], [13.35, 8.9, 13.35], [8.35, 7.95, 10.3], [10.16, 7.56, 13.04], [12.74, 6.05, 1.34], [9.7, 5.97, 11.18]], "Ge": [[12.51, 1.85, 4.99], [1.16, 12.33, 12.69], [13.47, 3.82, 2.12], [12.72, 11.48, 6.16], [1.57, 9.65, 12.26], [10.76, 0.61, 11.43], [6.95, 7.68, 7.17], [3.4, 11.79, 9.8], [0.38, 5.56, 7.4], [6.19, 11.67, 7.61], [9.52, 12.76, 13.96], [6.9, 10.33, 9.62], [8.82, 8.38, 2.12], [7.25, 3.95, 6.47], [3.36, 8.11, 6.47], [11.56, 6.38, 9.63], [5.2, 2.96, 3.82], [2.53, 10.45, 3.68], [0.77, 8.88, 1.3], [9.67, 11.49, 3.24], [8.4, 5.34, 3.74], [12.89, 0.77, 13.97], [5.83, 4.59, 0.55], [13.56, 7.99, 7.35], [4.73, 12.52, 4.36], [2.28, 5.66, 1.35], [8.51, 10.92, 12.6], [0.65, 13.66, 6.82], [10.81, 0.18, 7.82], [2.34, 1.86, 5.09], [10.3, 0.9, 4.08], [3.55, 2.75, 12.52]], "Se": [[10.02, 6.99, 3.64], [0.48, 0.57, 4.24], [11.6, 12.63, 4.03], [10.22, 6.27, 7.59], [6.5, 6.0, 5.21], [3.92, 0.71, 3.56], [10.59, 9.93, 1.72], [12.52, 2.1, 12.01], [6.11, 5.48, 12.34], [5.44, 9.47, 6.39], [4.26, 11.35, 2.32], [9.15, 0.65, 6.28], [5.85, 2.13, 6.07], [3.57, 12.86, 12.04], [11.91, 2.06, 1.69], [4.61, 6.05, 1.96], [6.99, 9.33, 3.28], [12.72, 8.46, 9.6], [3.12, 8.16, 4.09], [11.15, 11.88, 8.09], [0.99, 11.67, 9.36], [6.76, 9.6, 13.55], [0.4, 10.75, 2.77], [12.09, 9.15, 5.8], [13.13, 4.12, 4.5], [2.2, 1.71, 7.37], [2.83, 11.75, 5.68], [8.05, 4.43, 1.52], [12.81, 1.47, 7.43], [5.09, 2.34, 0.29], [9.67, 1.36, 9.5], [9.0, 0.86, 13.01], [4.54, 9.74, 10.14], [2.92, 9.14, 0.3], [8.33, 13.03, 2.02], [7.43, 12.27, 10.97], [1.15, 0.15, 0.35], [9.26, 3.67, 5.17], [2.95, 3.99, 4.39], [12.98, 4.58, 9.19]]}}, "density": {"method": "The volume that VASP's r²SCAN+rVV10 gave after the learned potential's quench.", "known_error": "It was about 4% under the measured density in 32 chalcogenide glasses and films.", "g_per_cm3": 4.59}, "thermal_conductivity": {"method": "Calculated by the harmonic theory of Allen and Feldman, in r²SCAN+rVV10 without spin, by our plane-wave PAW DFT code. That relaxed the cell's atoms again at its volume, to 0.003 eV/Å, and found its force constants by perturbation theory, at 300 eV and Γ. They were interpolated to 4×4×4 wavevectors, with the long-ranged forces of the Born charges. A mode's diffusivity sums its couplings to the others by the heat flux, and we gave that sum's delta function a Gaussian's standard deviation of 0.44 meV, which is four spacings of the lower half of the modes. The modes have Bose–Einstein statistics, and the structure is frozen at every temperature. Anharmonicity, the long free paths of sound waves, any electrons' heat and a film's interfaces are left out.", "known_error": "It usually reads low, and it failed its check on changes. For about 35 chalcogenide glasses and films at room temperature, it gave a median of about 0.75 of the measured value, and 0.6 to 1.15 for eight in ten. Most bulk selenides read about 0.7, as did Ge₂Sb₂Te₅, the best-measured film, while one laboratory's films and two Te-rich glasses mostly read high. It followed the changes among bulk Ge–Ga–Se glasses, but among like tellurides it did worse than assuming none. Other temperatures are unchecked, and many such glasses soften or crystallise below 600 K.", "at_300_k_w_per_m_k": 0.172, "along_x_y_and_z_at_300_k_w_per_m_k": [0.152, 0.182, 0.182], "by_temperature_w_per_m_k": {"100 K": 0.152, "150 K": 0.163, "200 K": 0.168, "250 K": 0.171, "300 K": 0.172, "400 K": 0.174, "500 K": 0.174, "600 K": 0.175}}, "dielectric_response": {"method": "Perturbation theory in r²SCAN+rVV10 by our DFT code, on one shifted k-point, with the ions' part from the harmonic modes at Γ. One soft mode can dominate that part in a cell.", "known_error": "These weren't checked against measurements, and defect levels in a quenched cell's gap can inflate them. In 99 chalcogenide cells the electronic constant was a median 6% above that of a method in VASP, and the static one 9%. In this cell, the program warned that the k-points may be too few for this response.", "electronic_dielectric_constant": 9.76, "static_dielectric_constant": 13.8, "mean_born_charges_e": {"As": -0.06, "Ge": 2.11, "Se": -1.65}}, "run_times": ["r²SCAN+rVV10 relaxation, perturbation theory with a field and Allen–Feldman sums in our DFT code (100 atoms): 957 s on 16 vCPUs (AMD EPYC)."]}